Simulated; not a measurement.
{"formula": "YMo2B6", "space_group": "Immm", "property": "relaxed structure and formation energy", "method": {"name": "r²SCAN", "program": "dft", "known_error": "On alloys and other crystals with few anions or none in our tests, it missed measured formation enthalpies by 0.05 eV per atom and volumes by 1.5% on average. Its competing phases and elements may have used any of our builds. Put on one zero, their energies agreed within 0.13 meV per atom in nine of ten, but about one magnetic run in fifty ended in another state."}, "notes": ["The hull is built from a list of measured and predicted phases of these elements, in the same method. Most of those were relaxed by a learned potential and then loosely by DFT, which in a few left the potential's cell as it was.", "In our tests the cohesive energies of 22 transition metals missed by 0.4 eV per atom on average, and a compound carries its elements' errors in proportion.", "The states at the Fermi level are averaged over about 0.1 eV.", "A label such as B1 counts that element's sites, in the structure's order.", "The formation energy is relative to hcp Y (ferromagnetic in r²SCAN, unlike the real metal; the moments lower that metal by about 40 meV per Y atom), bcc Mo and α-rhombohedral B.", "Our list of phases has no other structure of this formula, so none was compared."], "structure": {"cell": {"a": 3.129, "b": 6.989, "c": 8.508}, "sites": [["Y", "2a", 0, 0, 0], ["Mo", "4j", 0.5, 0, 0.3469], ["B", "4h", 0, 0.1718, 0.5], ["B", "8l", 0, 0.2414, 0.3064]], "relaxed_in": "r²SCAN", "before_relaxation": {"source": "a calculated one from the Alexandria database", "space_group": "Immm", "cell": {"a": 3.137, "b": 7.025, "c": 8.53}, "sites": [["Y", "2a", 0, 0, 0], ["Mo", "4j", 0.5, 0, 0.3456], ["B", "4h", 0, 0.17, 0.5], ["B", "8l", 0, 0.2414, 0.3064]]}}, "values": {"formation_energy_eV_per_atom": -0.52, "energy_above_hull_meV_per_atom": 82, "cohesive_energy_eV_per_atom": 6.36, "band_gap_eV": 0.0, "states_at_fermi_level_per_eV_per_atom": 0.24, "unenhanced_sommerfeld_coefficient_mJ_per_K2_per_mol_of_atoms": 0.56, "density_g_per_cm3": 6.17, "volume_Å3_per_atom": 10.34, "magnetic_order": "none", "dimensions_of_bonding": 3, "is_polar": false, "nearest_neighbours_Å": {"B–B": 1.72, "Mo–B": 2.23, "Y–B": 2.78}, "neighbours": {"Y": "16 B (4 at 2.78, 8 at 2.90 and 4 at 3.11 Å), 2 Y at 3.13 Å and 4 Mo at 3.34 Å", "Mo": "10 B (2 at 2.23, 4 at 2.33 and 4 at 2.36 Å), 3 Mo (1 at 2.61 and 2 at 3.13 Å) and 2 Y at 3.34 Å", "B1": "2 B at 1.72 Å (147° apart), 4 Mo at 2.36 Å and 2 Y at 2.78 Å", "B2": "3 B (1 at 1.72 and 2 at 1.84 Å), 3 Mo (1 at 2.23 and 2 at 2.33 Å) and 3 Y (2 at 2.90 and 1 at 3.11 Å)"}, "lowest_mixture_of_other_formulas": [{"formula": "YMo3B7", "space_group": "Pnma", "share_of_atoms": 0.815, "formation_energy_eV_per_atom": -0.589, "structure_is_from": "the Materials Project"}, {"formula": "YB4", "space_group": "P4/mbm", "share_of_atoms": 0.185, "formation_energy_eV_per_atom": -0.66, "structure_is_from": "the Materials Project"}], "energy_above_that_mixture_meV_per_atom": 82}, "notes_on_the_results": {"notes": ["DFT reaches this structure both by itself and after a learned potential has taken the relaxation's first steps. No distortion of lower symmetry was looked for, except any that an order of spins or orbitals brings, so the crystal may be unstable against one.", "No lower state came from starting with parallel spins."]}, "run_times": {"relaxation_and_ground_state": ["The learned potential PET-MAD, first guess at the structure, which DFT may not use (9 atoms): 9 s on 4 vCPUs (Intel Xeon).", "r²SCAN single point, 6 runs (9 atoms): from 9 s (375 k-points, light settings) to 19 s (1,029 k-points) on 4 vCPUs (Intel Xeon), summing to 83 s.", "r²SCAN relaxation (9 atoms, 432 k-points, 8 steps): 9 s on 16 vCPUs (Intel Xeon).", "r²SCAN relaxation (9 atoms, 160 k-points, 4 steps): 11 s on 4 vCPUs (Intel Xeon).", "r²SCAN single point with band energies (9 atoms, 540 k-points, bands at 372 k-points): 8 s on 16 vCPUs (Intel Xeon).", "Together these used 11 vCPU-minutes."]}}